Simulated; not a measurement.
{"formula": "CaY2O4", "space_group": "Fd-3m", "property": "lattice thermal conductivity", "of": {"temperature_K": 600}, "method": {"name": "the phonons' Boltzmann equation with three-phonon, four-phonon and isotope scattering, and wave-like tunnelling between branches, on forces from r²SCAN", "program": "The DFT code, phono3py 4.13 and FourPhonon 1.3, with our own scripts for the force constants", "known_error": "In our test of r²SCAN near 300 K on 44 crystals that are bonded in three dimensions, it lay typically 13% above single crystals' measured values and 50% above polycrystals', and one in ten was off by a factor of 2."}, "notes": ["The crystal is taken as perfectly ordered, and any mixing of its elements on one kind of site, as in a solid solution, would usually lower the conductivity, and greatly if their masses differ widely.", "The conductivity is a mean over directions, for the perfect lattice as it is at 0 K, whether or not that survives to this temperature.", "The force constants were fitted to the forces in 44 randomly displaced supercells, with Born charges found by perturbation theory with r²SCAN.", "The strongest bonds set the cubic forces' share, which says little of a loosely held atom.", "The carriers' medians are weighted by the heat that each mode carries, and that of the free path needn't be the product of the other two. These medians follow whichever modes still carry the heat, so more scattering can raise them.", "Branches are counted from the lowest at each wavevector.", "The phonons' mesh has 729 wavevectors, and a listed mode's share of the heat is that of all its equivalent wavevectors together. The modes nearest Γ also stand for the longer waves that the mesh misses, so their shares, and those of the lowest frequencies, depend on the mesh.", "Tunnelling between branches is in the conductivity, and is left out of the shares of the heat and of the medians.", "The grains' walls are taken to scatter every phonon.", "Wavevectors q are in the reciprocal axes of the conventional cell.", "The remaining notes are on the crystal's structure and ground state.", "The gap in r²SCAN is typically 20 to 30% too narrow, by our tests."], "structure": {"origin_choice": 2, "cell": {"a": 9.6}, "sites": [["Ca", "8a", 0.125, 0.125, 0.125], ["Y", "16d", 0.5, 0.5, 0.5], ["O", "32e", 0.263, 0.263, 0.263]], "relaxed_in": "r²SCAN", "starting_structure": "a calculated one from the Materials Project"}, "values": {"conductivity_W_per_m_K": 7.7, "isotopically_pure_conductivity_W_per_m_K": 7.7, "conductivity_in_100_nm_grains_W_per_m_K": 4.6, "frequency_below_which_heat_is_carried_in_100_nm_grains_cm-1": {"50%": 82, "90%": 224}, "percent_of_heat_by_the_lowest_three_branches_in_100_nm_grains": 70, "lattice_thermal_diffusivity_mm2_per_s": 3.1, "isochoric_heat_capacity_MJ_per_m3_K": 2.49, "heat_carriers": {"median_free_path_nm": 55, "median_speed_km_per_s": 3.5, "median_lifetime_ps": 15, "percent_of_heat_capacity_that_carries_half_the_heat": 0.6}, "frequency_below_which_heat_is_carried_cm-1": {"50%": 60, "90%": 153}, "percent_of_heat_by_frequency_cm-1": {"0 to 25": 9, "25 to 50": 37, "50 to 75": 17, "75 to 100": 16, "100 to 125": 6, "125 to 150": 6, "150 to 175": 2, "175 to 200": 1, "200 to 225": 1, "225 to 250": 1, "over 250": 4}, "percent_of_heat_by_branch": {"1": 24, "2": 32, "3": 26, "4": 1, "5": 2, "6": 6, "7 to 42": 10}, "modes_that_carry_the_most_heat": [{"branch": 3, "at": "q = (1/9, 1/9, 1/9)", "equivalent_wavevectors": 8, "frequency_cm-1": 46, "speed_km_per_s": 6.8, "lifetime_ps": 43, "percent_of_heat": 10.5}, {"branch": 3, "at": "q = (2/9, 0, 0)", "equivalent_wavevectors": 6, "frequency_cm-1": 49, "speed_km_per_s": 6.3, "lifetime_ps": 33, "percent_of_heat": 4.8}, {"branch": 2, "at": "q = (1/9, 1/9, 1/9)", "equivalent_wavevectors": 8, "frequency_cm-1": 21, "speed_km_per_s": 3.1, "lifetime_ps": 88, "percent_of_heat": 4.4}, {"branch": 1, "at": "q = (1/9, 1/9, 1/9)", "equivalent_wavevectors": 8, "frequency_cm-1": 21, "speed_km_per_s": 3.1, "lifetime_ps": 88, "percent_of_heat": 4.4}, {"branch": 1, "at": "q = (1/3, 1/9, 1/9)", "equivalent_wavevectors": 24, "frequency_cm-1": 44, "speed_km_per_s": 3.7, "lifetime_ps": 26, "percent_of_heat": 3.9}, {"branch": 2, "at": "q = (2/9, 2/9, 0)", "equivalent_wavevectors": 12, "frequency_cm-1": 42, "speed_km_per_s": 3.8, "lifetime_ps": 43, "percent_of_heat": 3.8}, {"branch": 3, "at": "q = (2/9, 2/9, 0)", "equivalent_wavevectors": 12, "frequency_cm-1": 72, "speed_km_per_s": 6.1, "lifetime_ps": 16, "percent_of_heat": 3.5}, {"branch": 3, "at": "q = (1/3, 1/9, 1/9)", "equivalent_wavevectors": 24, "frequency_cm-1": 83, "speed_km_per_s": 5.8, "lifetime_ps": 9.3, "percent_of_heat": 3.4}], "heat_capacity_weighted_anharmonic_linewidth_percent_of_frequency": 3.0, "cubic_forces_at_classical_thermal_displacements_percent_of_harmonic": 22, "four_phonon_percent_of_heat_carrying_phonons_scattering": 7, "tunnelling_percent_of_conductivity": 7}, "ground_state": {"method": "r²SCAN", "program": "dft", "energy_above_hull_meV_per_atom": 57, "magnetic_order": "none"}, "notes_on_the_results": {"notes": ["The conductivity would be 7% higher without four-phonon scattering, and unchanged in the relaxation-time approximation.", "Our own correction for the longest sound waves, which phono3py's mesh samples poorly, gives 14% of the conductivity.", "Tunnelling isn't calculated again for the mean values without four-phonon scattering, with one isotope of each element and in grains, but is held at 0.51 W/(m K).", "By the fitted force constants, the lowest optical mode at Γ is 94 cm⁻¹, with 92% of its kinetic energy on Y; and the lowest mode of the waves that double the cell, at L, is 73 cm⁻¹, moving the atoms mostly across the wavevector, with 74% of its kinetic energy on Y and 20% on O.", "A separate calculation of its harmonic spectrum, by frozen waves, found no imaginary mode at its own wavevectors."]}, "run_times": {"this_property": ["Drawing of randomly displaced supercells: 1 s on 4 vCPUs (AMD EPYC).", "r²SCAN single point, 36 runs: from 11 s (56 atoms, 2 k-points) to 29 s (56 atoms, 4 k-points) on 4 vCPUs (AMD EPYC), summing to 11 min.", "r²SCAN single point, 12 runs (70 atoms): from 11 s (4 k-points) to 21 s (2×2×2 k-mesh) on 16 vCPUs (AMD EPYC), summing to 2.8 min.", "r²SCAN DFPT permittivity and Born charges with their ground state (14 atoms, 4×4×4 k-mesh, further k-points of its own for the field's response): 5 s on 16 vCPUs (AMD EPYC).", "phono3py and FourPhonon, phonon Boltzmann transport with three-phonon scattering and randomly sampled four-phonon processes, after a fit of force constants to given forces (14 atoms, 729 three-phonon q-points): 3.7 min on 16 vCPUs (AMD EPYC).", "Together these used 2.5 vCPU-hours."]}}